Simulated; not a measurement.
{"formula": "Ba2YInTe5", "space_group": "Cmc2_1", "property": "Raman spectrum", "method": {"name": "harmonic modes at Γ, from force constants by displacements in r²SCAN+rVV10, and Born charges and Raman tensors by perturbation theory in r²SCAN, with Placzek's formula for a powder's areas at 532 nm and 300 K, off resonance", "program": "The DFT code, with our own scripts for the modes, their symmetries and their areas", "known_error": "In our tests on 40 insulators, half of 110 measured Raman lines were met within 1.4%, and nine in ten within 7%; the line of largest area was the one that is measured strongest in 8 of 10 crystals (whose spectra we took from memory), and no efficiency was set against a measured one."}, "notes": ["Strongest means of largest area. Widths aren't calculated, and a narrow line may stand taller.", "Only a few kinds of bond are examined in naming a mode's motion, so it may also stretch others.", "Polar modes are given at their transverse frequencies, with only the Raman area that is scattered within about 15 cm⁻¹ of those. Their longitudinal and oblique waves scatter at other frequencies, and are left out of the lines, the total and the shares.", "Stability away from Γ wasn't calculated.", "The values leave out spin–orbit coupling.", "The remaining notes are on the crystal's structure and ground state.", "Without spin–orbit coupling, a narrow gap in r²SCAN+rVV10 of a compound of Sb, Te, Hg or Tl can be too wide as well as too narrow.", "With spin–orbit coupling a gap in r²SCAN+rVV10 is usually too narrow, so it needn't be nearer the real one than the gap without."], "caution": "Some of these results are doubtful; see the notes after them.", "values": {"lines_allowed_by_symmetry": 51, "strongest_line_cm-1": 127, "strongest_line_percent_of_area": 50, "strongest_line_efficiency_1e-9_per_cm_per_sr": 8900, "total_efficiency_1e-9_per_cm_per_sr": 18000, "lines": [{"frequency_cm-1": 28, "symmetry": "A1", "area_percent_of_strongest": null, "kinetic_energy_and_motion": "Te 61%, Ba 24%"}, {"frequency_cm-1": 34, "symmetry": "A1", "area_percent_of_strongest": null, "kinetic_energy_and_motion": "Te 48%, Ba 25%, In 24%"}, {"frequency_cm-1": 38, "symmetry": "B2", "area_percent_of_strongest": null, "kinetic_energy_and_motion": "Ba 47%, Te 41%"}, {"frequency_cm-1": 38, "symmetry": "A2", "area_percent_of_strongest": null, "kinetic_energy_and_motion": "Te 57%, In 29%"}, {"frequency_cm-1": 44, "symmetry": "B1", "area_percent_of_strongest": null, "kinetic_energy_and_motion": "Te 47%, In 38%"}, {"frequency_cm-1": 47, "symmetry": "A1", "area_percent_of_strongest": null, "kinetic_energy_and_motion": "Te 61%, Ba 20%"}, {"frequency_cm-1": 48, "symmetry": "A2", "area_percent_of_strongest": null, "kinetic_energy_and_motion": "Te 49%, Ba 32%, In 16%"}, {"frequency_cm-1": 48, "symmetry": "B2", "area_percent_of_strongest": null, "kinetic_energy_and_motion": "Te 64%, In 22%"}, {"frequency_cm-1": 51, "symmetry": "A2", "area_percent_of_strongest": "<1", "kinetic_energy_and_motion": "Te 47%, Ba 46%"}, {"frequency_cm-1": 54, "symmetry": "B1", "area_percent_of_strongest": 2, "kinetic_energy_and_motion": "Te 70%, Y 18%"}, {"frequency_cm-1": 56, "symmetry": "A2", "area_percent_of_strongest": 1, "kinetic_energy_and_motion": "Te 60%, Ba 24%"}, {"frequency_cm-1": 57, "symmetry": "B2", "area_percent_of_strongest": 4, "kinetic_energy_and_motion": "Te 43%, Ba 27%, In 27%"}, {"frequency_cm-1": 57, "symmetry": "B2", "area_percent_of_strongest": 3, "kinetic_energy_and_motion": "Te 48%, In 22%, Ba 21%"}, {"frequency_cm-1": 59, "symmetry": "A1", "area_percent_of_strongest": 6, "kinetic_energy_and_motion": "Te 49%, Ba 36%"}, {"frequency_cm-1": 61, "symmetry": "B2", "area_percent_of_strongest": 4, "kinetic_energy_and_motion": "Te 66%, Ba 21%"}, {"frequency_cm-1": 61, "symmetry": "A1", "area_percent_of_strongest": 4, "kinetic_energy_and_motion": "Te 56%, In 21%, Ba 18%"}, {"frequency_cm-1": 72, "symmetry": "B1", "area_percent_of_strongest": "<1", "kinetic_energy_and_motion": "Ba 80%, Te 19%"}, {"frequency_cm-1": 73, "symmetry": "B2", "area_percent_of_strongest": "<1", "kinetic_energy_and_motion": "Ba 48%, Te 46%"}, {"frequency_cm-1": 79, "symmetry": "B1", "area_percent_of_strongest": 9, "kinetic_energy_and_motion": "Te 94%"}, {"frequency_cm-1": 82, "symmetry": "A1", "area_percent_of_strongest": "<1", "kinetic_energy_and_motion": "Te 50%, Ba 46%"}, {"frequency_cm-1": 82, "symmetry": "A1", "area_percent_of_strongest": 4, "kinetic_energy_and_motion": "Ba 59%, Te 35%"}, {"frequency_cm-1": 84, "symmetry": "A2", "area_percent_of_strongest": 4, "kinetic_energy_and_motion": "Te 88%"}, {"frequency_cm-1": 86, "symmetry": "B2", "area_percent_of_strongest": "<1", "kinetic_energy_and_motion": "Te 65%, Ba 32%"}, {"frequency_cm-1": 91, "symmetry": "A1", "area_percent_of_strongest": 2, "kinetic_energy_and_motion": "Te 75%, Ba 22%"}, {"frequency_cm-1": 91, "symmetry": "B2", "area_percent_of_strongest": 1, "kinetic_energy_and_motion": "Te 79%"}, {"frequency_cm-1": 92, "symmetry": "B1", "area_percent_of_strongest": "<1", "kinetic_energy_and_motion": "Te 75%"}, {"frequency_cm-1": 95, "symmetry": "A2", "area_percent_of_strongest": "<1", "kinetic_energy_and_motion": "Te 56%, Ba 43%"}, {"frequency_cm-1": 96, "symmetry": "B2", "area_percent_of_strongest": 3, "kinetic_energy_and_motion": "Ba 50%, Te 46%"}, {"frequency_cm-1": 98, "symmetry": "A1", "area_percent_of_strongest": 2, "kinetic_energy_and_motion": "Te 51%, Ba 48%"}, {"frequency_cm-1": 100, "symmetry": "A2", "area_percent_of_strongest": "<1", "kinetic_energy_and_motion": "Te 49%, Ba 45%"}, {"frequency_cm-1": 102, "symmetry": "B1", "area_percent_of_strongest": 2, "kinetic_energy_and_motion": "Ba 49%, Te 48%"}, {"frequency_cm-1": 108, "symmetry": "B2", "area_percent_of_strongest": "<1", "kinetic_energy_and_motion": "Te 65%, Ba 32%"}, {"frequency_cm-1": 109, "symmetry": "A1", "area_percent_of_strongest": 3, "kinetic_energy_and_motion": "Te 79%, Ba 18%"}, {"frequency_cm-1": 110, "symmetry": "A1", "area_percent_of_strongest": 4, "kinetic_energy_and_motion": "Te 56%, Ba 44%"}, {"frequency_cm-1": 114, "symmetry": "B2", "area_percent_of_strongest": "<1", "kinetic_energy_and_motion": "Te 60%, Ba 38%"}, {"frequency_cm-1": 119, "symmetry": "A1", "area_percent_of_strongest": 1, "kinetic_energy_and_motion": "Te 84%"}, {"frequency_cm-1": 123, "symmetry": "B2", "area_percent_of_strongest": 2, "kinetic_energy_and_motion": "Te 90%"}, {"frequency_cm-1": 127, "symmetry": "B2", "area_percent_of_strongest": "<1", "kinetic_energy_and_motion": "Te 80%, Ba 18%"}, {"frequency_cm-1": 127, "symmetry": "A1", "area_percent_of_strongest": 100, "kinetic_energy_and_motion": "Te 97%"}, {"frequency_cm-1": 130, "symmetry": "B1", "area_percent_of_strongest": "<1", "kinetic_energy_and_motion": "Y 59%, Te 39%"}, {"frequency_cm-1": 131, "symmetry": "A2", "area_percent_of_strongest": "<1", "kinetic_energy_and_motion": "Y 58%, Te 40%"}, {"frequency_cm-1": 133, "symmetry": "B2", "area_percent_of_strongest": "<1", "kinetic_energy_and_motion": "Te 56%, In 34%; stretches In–Te"}, {"frequency_cm-1": 139, "symmetry": "A1", "area_percent_of_strongest": 1, "kinetic_energy_and_motion": "Te 56%, In 31%; stretches In–Te"}, {"frequency_cm-1": 154, "symmetry": "B2", "area_percent_of_strongest": 2, "kinetic_energy_and_motion": "Y 67%, Te 30%"}, {"frequency_cm-1": 155, "symmetry": "A1", "area_percent_of_strongest": "<1", "kinetic_energy_and_motion": "Y 68%, Te 28%"}, {"frequency_cm-1": 157, "symmetry": "A2", "area_percent_of_strongest": "<1", "kinetic_energy_and_motion": "Te 54%, In 46%; stretches In–Te"}, {"frequency_cm-1": 157, "symmetry": "B1", "area_percent_of_strongest": 7, "kinetic_energy_and_motion": "Te 52%, In 48%; stretches In–Te"}, {"frequency_cm-1": 164, "symmetry": "A1", "area_percent_of_strongest": 5, "kinetic_energy_and_motion": "Y 65%, Te 25%"}, {"frequency_cm-1": 177, "symmetry": "B2", "area_percent_of_strongest": 3, "kinetic_energy_and_motion": "Y 62%, Te 27%"}, {"frequency_cm-1": 195, "symmetry": "A1", "area_percent_of_strongest": 9, "kinetic_energy_and_motion": "In 64%, Te 34%; stretches In–Te"}, {"frequency_cm-1": 201, "symmetry": "B2", "area_percent_of_strongest": 3, "kinetic_energy_and_motion": "In 61%, Te 36%; stretches In–Te"}], "optical_modes_by_where_symmetry_allows_them": {"Raman": "9A2", "Raman and infrared": "17A1 + 8B1 + 17B2"}, "mean_electronic_permittivity": 7.56}, "structure": {"cell": {"a": 4.545, "b": 20.228, "c": 14.189}, "sites": [["Ba", "4a", 0, 0.1191, 0], ["Ba", "4a", 0, 0.1304, 0.3663], ["Y", "4a", 0, 0.2088, 0.6642], ["In", "4a", 0, 0.444, 0.249], ["Te", "4a", 0, 0.049, 0.6316], ["Te", "4a", 0, 0.2922, 0.0207], ["Te", "4a", 0, 0.3097, 0.3174], ["Te", "4a", 0, 0.3563, 0.681], ["Te", "4a", 0, 0.4956, 0.921]], "relaxed_in": "r²SCAN+rVV10", "starting_structure": "a measured one from the Crystallography Open Database"}, "ground_state": {"method": "r²SCAN+rVV10", "program": "dft", "energy_above_hull_meV_per_atom": 0, "magnetic_order": "none"}, "notes_on_the_results": {"notes": ["Its lines under 50 cm⁻¹ aren't counted among the strongest, in the shares or in the efficiencies. They lie close to the laser's own line, and their areas go nearly as the inverse square of an unsure frequency. As calculated, and in percent of the strongest line above 50 cm⁻¹, those areas are 3 at 28, 7 at 34, 2 at 38, under 1 at 38, 34 at 44, 4 at 47, 5 at 48 and 7 at 48 cm⁻¹.", "In the vibration at 127 cm⁻¹, with the largest move of an atom taken as 0.1 Å, the first-order changes of length include +0.05 to +0.07 Å for In–Te (2.73 to 2.89 Å long, and changing most at 2.89), 0.00 to +0.03 Å for Y–Te (2.99 to 3.27 Å long, and changing most at 3.27) and −0.09 to +0.01 Å for Ba–Te (3.47 to 4.11 Å long, and changing most at 4.11).", "For the three strongest lines above 50 cm⁻¹, the sites with at least 15% of the kinetic energy are: Te1 (45%), Te5 (28%) and Te3 (23%) in the A1 line at 127 cm⁻¹; Te4 (44%) and Te5 (42%) in the B1 line at 79 cm⁻¹; In (64%) and Te5 (26%) in the A1 line at 195 cm⁻¹. An element's sites are numbered in the structure's order.", "With a least direct gap of only 1.06 eV in r²SCAN+rVV10, the Raman strengths are rough, and in our test a gap of 1.2 eV gave ZnO the wrong strongest line. They grow fast as a gap narrows, so any error in the gap shows in them, and a laser of 2.33 eV that is near the real gap, or above it, gives other strengths, by resonance."]}, "run_times": {"this_property": ["r²SCAN+rVV10 finite-difference Γ-point phonons with their ground state (18 atoms, 40 k-points): 9.2 min on 16 vCPUs (Intel Xeon).", "r²SCAN DFPT permittivity and Born charges with their ground state (18 atoms, 40 k-points, 360-point k-mesh for the density and further k-points of its own for the field's response): 3.8 min on 16 vCPUs (AMD EPYC).", "r²SCAN DFPT Raman tensors and χ⁽²⁾ with their ground state (18 atoms, 50 k-points, 484-point k-mesh for the density and further k-points of its own for the field's response): 17 min on 32 vCPUs (Intel Xeon).", "Together these used 13 vCPU-hours."]}}